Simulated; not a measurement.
{"formula": "Ba2PCl", "space_group": "R-3m", "property": "spin–orbit splittings at the band edges", "method": {"name": "r²SCAN with spin–orbit coupling", "program": "dft", "known_error": "In our tests on 11 semiconductors with no atom heavier than tellurium, r²SCAN's split-off energies were typically 5% under the measured ones (in Carrier and Wei, arXiv:cond-mat/0403409), while its gaps are usually too narrow, and its spin splittings have had only one test against measurement (Sakano et al., arXiv:1205.3005)."}, "notes": ["The bands, and so the gap, were made self-consistent with spin–orbit coupling, with no atom moved.", "The crystal has an inversion, which with time reversal keeps every level twofold, so no band's spins are split.", "Coordinates of k are in the reciprocal axes of the conventional cell.", "The remaining notes are on the crystal's structure and ground state.", "The gap in r²SCAN+rVV10 is typically 20 to 30% too narrow, by our tests."], "values": {"r²SCAN_gap_without_the_coupling_eV": 1.38, "r²SCAN_gap_with_the_coupling_eV": 1.36, "valence_top_at": "zone-boundary point k = (0, 0.5, 1)", "conduction_bottom_at": "zone-boundary point k = (0, 0.5, 1)", "valence_spin_splitting_meV": 0, "valence_spin_splitting_coefficient_α_eV_Å": 0, "conduction_spin_splitting_meV": 0, "conduction_spin_splitting_coefficient_α_eV_Å": 0}, "structure": {"cell": {"a": 4.644, "c": 22.351}, "sites": [["Ba", "6c", 0, 0, 0.2579], ["P", "3a", 0, 0, 0], ["Cl", "3b", 0, 0, 0.5]], "relaxed_in": "r²SCAN+rVV10", "starting_structure": "a measured one from the Crystallography Open Database"}, "ground_state": {"method": "r²SCAN+rVV10", "program": "dft", "energy_above_hull_meV_per_atom": 0, "magnetic_order": "none"}, "notes_on_the_results": {"notes": ["Without the coupling, neither edge is a threefold level that lies clear of the other bands, so no split-off energy is given."]}, "run_times": {"this_property": ["r²SCAN single point, 2 runs (4 atoms): 4 s (64 k-points) and 6 s (256 k-points) on 4 vCPUs (AMD EPYC).", "r²SCAN single point with band energies, 2 runs (4 atoms, 64 k-points): 4 s (bands at 48 k-points) and 4 s (bands at 6 k-points) on 4 vCPUs (AMD EPYC).", "r²SCAN+SOC single point with band energies (4 atoms, 64 k-points, with a search for the band edges over many further k-points): 6 s on 16 vCPUs (AMD EPYC).", "Together these used 2.8 vCPU-minutes."]}}